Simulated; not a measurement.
{"formula": "CsCeCo2F8", "space_group": "R-3", "property": "band gap", "method": {"name": "HSE06, without phonons or spin–orbit coupling", "program": "dft", "known_error": "In our tests on 44 magnetic insulators of 3d metals, HSE06 missed the measured gap, mostly an edge of absorption, by 0.7 eV on average, and was usually too wide."}, "notes": ["Whether the gap is direct is judged in the zone of the magnetic cell, which is twice as large as the crystal's primitive cell and folds its bands.", "Excitations within a partly filled d shell can absorb light far below this gap.", "The remaining notes are on the crystal's structure and ground state.", "r²SCAN+U can choose the wrong magnetic order, or give one to a crystal that really has none."], "caution": "The crystal's structure or ground state is in some doubt; see the notes after the results.", "values": {"band_gap_eV": 3.99, "gap_type": "direct", "least_direct_gap_eV": 3.99, "sizes_of_the_largest_moments_within_atomic_spheres_μB": {"Co": 2.54, "Ce": 0.95}}, "structure": {"cell": {"a": 6.475, "c": 17.183}, "sites": [["Cs", "3a", 0, 0, 0], ["Ce", "3b", 0, 0, 0.5], ["Co", "6c", 0, 0, 0.2467], ["F", "6c", 0, 0, 0.3581], ["F", "18f", 0.0366, 0.3908, 0.884]], "relaxed_in": "r²SCAN+U (U = 1 eV on Ce and 2.3 eV on Co)", "starting_structure": "a calculated one from the Alexandria database"}, "ground_state": {"method": "r²SCAN+U", "program": "dft", "energy_above_hull_meV_per_atom": 135, "band_gap_eV": 2.08, "magnetic_order": "antiferromagnetic"}, "notes_on_the_results": {"notes": ["The remaining notes are on the crystal's structure and ground state.", "The crystal's relaxation moved far from the starting structure."]}, "run_times": {"this_property": ["HSE06 single point with band energies, with its SCF unconverged, 2 runs (24 atoms, 25 k-points, bands at 3 k-points, spin-polarised): 2.2 to 3.2 min each on 16 vCPUs (Intel Xeon).", "PBEsol+U single point, 2 runs (24 atoms, 16 k-points, spin-polarised): 29 to 72 s each on 4 vCPUs (Intel Xeon).", "PBEsol+U search for the lowest filling of the orbitals (24 atoms, 16 k-points, spin-polarised, light settings): 3.6 min on 4 vCPUs (Intel Xeon).", "HSE06 single point with band energies (24 atoms, 25 k-points, bands at 3 k-points, spin-polarised): 14 min on 16 vCPUs (Intel Xeon).", "Together these used 5.5 vCPU-hours."]}}